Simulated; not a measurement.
{"formula": "Sc4FePt3", "space_group": "P4/mmm", "property": "Bader charges", "method": {"name": "r²SCAN, with Bader's analysis of the density", "program": "our DFT code", "known_error": "In our tests on over 100 crystals, our DFT code's and VASP's mean charges of an element differed by 0.01 e in the median, and by about 0.3 e at most, in perchlorates, where our DFT code's match a calculation with all the electrons."}, "notes": ["Sites are numbered by element in the order of the structure's list, and are given only where an element's atoms differ by 0.05 e or more.", "A Bader charge is not an oxidation state: in a salt it's usually smaller, and in an alloy it also counts how the atoms share the space.", "Our own script averages the atoms' charges, and gives any maximum of the density on a bond between two like atoms of a non-metal or metalloid to those atoms.", "Electrons between the atoms, as in an electride, count as an atom's unless the density has a maximum there.", "The values leave out spin–orbit coupling.", "The remaining notes are on the crystal's structure and ground state.", "r²SCAN puts the magnetic metals Cr, Fe and Co too low in energy beside many of their compounds, so one that has been made can seem unstable, most of all where that element is among its competing phases.", "r²SCAN can give a metal moments that are too large, or that the real one lacks, and can choose the wrong order."], "structure": {"cell": {"a": 3.292, "c": 12.83}, "sites": [["Sc", "2g", 0, 0, 0.1213], ["Sc", "2g", 0, 0, 0.3734], ["Fe", "1c", 0.5, 0.5, 0], ["Pt", "1d", 0.5, 0.5, 0.5], ["Pt", "2h", 0.5, 0.5, 0.2514]], "relaxed_in": "r²SCAN", "starting_structure": "a guess, made by putting other elements into a known structure and scaling its cell"}, "values": {"mean_charges_e": {"Sc": 1.59, "Fe": -1.26, "Pt": -1.7}, "charges_of_unlike_sites_e": {"Sc1": 1.5, "Sc2": 1.68, "Pt1": -1.66, "Pt2": -1.72}, "mean_basin_volumes_Å3": {"Sc": 10.4, "Fe": 21.5, "Pt": 25.3}}, "ground_state": {"method": "r²SCAN", "program": "our DFT code", "energy_above_hull_meV_per_atom": 78, "magnetic_order": "ferromagnetic"}, "run_times": {"this_property": ["Our DFT code, r²SCAN single point with Bader charges (8 atoms, 968 k-points, spin-polarised): 40 s on 16 vCPUs (AMD EPYC)."]}}